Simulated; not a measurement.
{"material": "amorphous Sc₀.₆Tb₀.₄O₁.₅ on Si", "family": "amorphous insulators on silicon, germanium and other cubic channels", "design": {"channel": "Si", "host": "Sc", "guest": "Tb", "share": 0.4, "nitrogen": 0}, "what": "one cell of amorphous Sc₀.₆Tb₀.₄O₁.₅", "formula": "Sc24Tb16O60", "method": "Quenched from the melt with the learned potential PET-MAD, which also gave the vibrations, and relaxed with its cell in r²SCAN (our DFT code). The gap with vibrations is from one snapshot, so its difference from the gap at rest is noisy. A gap is at Γ. It passes over one filled level for every 20 anions, and up to as many empty ones that are spread over fewer than ten atoms. The optical permittivity is from r²SCAN in VASP.", "check_against_measurements": {"summary": "This method failed its check, against internal photoemission from one group on 12 channels and photoemission from seven groups on silicon. Between channels, a change in the insulator's conduction edge over the channel's valence edge was 0.68 eV off (root mean square), where 0.5 was allowed and predicting no change gives 0.70. A change of insulator was 0.69 eV off for electrons, against 0.64, and 0.87 for holes, against 0.92. Without silica, both were about twice as far off as predicting no change. Against internal photoemission, the conduction edges of insulators other than silica lay 0.5 eV too low on silicon, on average, and 0.5 eV too high on germanium. Barriers for holes were 0.7 eV too high on average, and Al₂O₃'s and HfO₂'s on silicon 0.9 to 2.3 eV too high. Nine of the alloy channels weren't compared, SiGe among them. The channel's gap, which the barrier for electrons subtracts, is unchecked, as are the density, the permittivity and the bonds.", "properties": {}}, "known_limit": "Where our DFT code holds a lanthanide's 4f shell in the core, it uses pslibrary's PAW files with an added f projector. That projector was set by agreement with VASP, so a repeat in VASP isn't wholly independent.", "caveats": ["The learned potential treated Tb as Y. DFT has Tb with its 4f shell in the core, so the edges leave out any 4f levels.", "By our own rule, a cell is partly crystallised if its cations' strongest Bragg peak is over half a perfect crystal's. Glassy ones have 0.15 to 0.4 of it, and some lie between.", "The hybrid's gaps of these glasses can miss those of real films by about 2 eV either way. Silica's is 9.9 eV against a measured 8.9 (Afanas'ev and Stesmans, 2000)."], "quench_ps": 13.8, "partly_crystallised": false, "density_g_cm3": 5.7, "optical_permittivity_zz": 4.123, "gap_ev": {"r2scan": 4.112, "hse06": 5.155, "dielectric_dependent_pbe0": 5.832, "dielectric_dependent_pbe0_with_vibrations": 5.668}, "cations": {"Sc": {"anions_around": 6.042, "median_bond_angstrom": 2.121}, "Tb": {"anions_around": 6.5, "median_bond_angstrom": 2.306}}, "largest_force_left_ev_angstrom": 0.027, "structure_from_learned_potential": {"lattice_angstrom": [[11.104, 0.0, 0.0], [0.0, 11.104, 0.0], [0.0, 0.0, 11.104]], "sites_fractional": [["O", 0.2069, 0.6376, 0.2112], ["Sc", 0.0564, 0.5816, 0.6218], ["Sc", 0.2841, 0.9344, 0.8891], ["O", 0.4779, 0.6009, 0.0879], ["Sc", 0.7816, 0.0514, 0.7925], ["O", 0.3885, 0.7978, 0.8142], ["Tb", 0.3048, 0.4669, 0.1735], ["Sc", 0.3948, 0.0917, 0.5611], ["O", 0.9752, 0.7093, 0.7234], ["Tb", 0.2692, 0.1567, 0.0807], ["Sc", 0.8047, 0.1899, 0.2684], ["O", 0.6766, 0.6499, 0.6654], ["O", 0.636, 0.1127, 0.8925], ["O", 0.5259, 0.8456, 0.5988], ["O", 0.2781, 0.9395, 0.507], ["Sc", 0.9126, 0.412, 0.4454], ["O", 0.6585, 0.1347, 0.1471], ["O", 0.1606, 0.4159, 0.2981], ["Sc", 0.3737, 0.6785, 0.956], ["O", 0.1608, 0.3247, 0.0658], ["O", 0.4597, 0.3806, 0.271], ["Sc", 0.8403, 0.6817, 0.3248], ["O", 0.6853, 0.5866, 0.2592], ["O", 0.779, 0.8617, 0.7687], ["O", 0.9375, 0.5181, 0.284], ["O", 0.6342, 0.3701, 0.7264], ["O", 0.3711, 0.3641, 0.8096], ["O", 0.1146, 0.235, 0.8201], ["O", 0.6638, 0.4348, 0.9735], ["Sc", 0.9608, 0.5937, 0.8838], ["Tb", 0.5784, 0.7437, 0.1834], ["Tb", 0.3172, 0.7875, 0.627], ["O", 0.496, 0.2257, 0.6217], ["O", 0.4975, 0.0497, 0.4156], ["O", 0.1556, 0.6914, 0.5131], ["O", 0.9407, 0.4823, 0.032], ["Tb", 0.115, 0.797, 0.1302], ["O", 0.9609, 0.2738, 0.3311], ["Sc", 0.4814, 0.4487, 0.9603], ["Tb", 0.1594, 0.2373, 0.3955], ["O", 0.5134, 0.582, 0.8356], ["O", 0.5064, 0.9381, 0.189], ["O", 0.7217, 0.7602, 0.444], ["Tb", 0.3648, 0.9174, 0.3226], ["Sc", 0.6203, 0.4311, 0.3219], ["O", 0.1471, 0.0324, 0.9816], ["Tb", 0.657, 0.9473, 0.4719], ["Sc", 0.5598, 0.6695, 0.4999], ["Sc", 0.893, 0.0759, 0.5354], ["O", 0.4772, 0.7532, 0.3554], ["Sc", 0.2057, 0.3877, 0.887], ["Tb", 0.1545, 0.0904, 0.6771], ["O", 0.4233, 0.2865, 0.0328], ["Sc", 0.8072, 0.8128, 0.988], ["O", 0.4065, 0.6186, 0.5885], ["O", 0.0587, 0.4116, 0.5435], ["Tb", 0.4635, 0.1872, 0.8251], ["Tb", 0.0845, 0.8813, 0.4373], ["O", 0.9204, 0.2063, 0.0998], ["O", 0.2627, 0.2095, 0.5533], ["O", 0.293, 0.5205, 0.9768], ["O", 0.1024, 0.4971, 0.7896], ["Tb", 0.4621, 0.4441, 0.6508], ["Sc", 0.9879, 0.8748, 0.7988], ["O", 0.8717, 0.4925, 0.7556], ["O", 0.1788, 0.9191, 0.2649], ["Sc", 0.9952, 0.1311, 0.9509], ["O", 0.5941, 0.4782, 0.4929], ["Sc", 0.7755, 0.532, 0.0956], ["Sc", 0.7008, 0.5196, 0.801], ["Tb", 0.5873, 0.7811, 0.7803], ["Sc", 0.0011, 0.3712, 0.1684], ["Sc", 0.5685, 0.0068, 0.0382], ["Sc", 0.829, 0.7371, 0.6076], ["O", 0.8527, 0.2775, 0.564], ["O", 0.9097, 0.6006, 0.5031], ["O", 0.7589, 0.3668, 0.1862], ["O", 0.8039, 0.049, 0.3774], ["Sc", 0.1036, 0.5932, 0.3457], ["O", 0.3045, 0.1519, 0.2716], ["O", 0.2784, 0.81, 0.0234], ["Tb", 0.7389, 0.2569, 0.0085], ["O", 0.3467, 0.0547, 0.7379], ["O", 0.6191, 0.8424, 0.9829], ["O", 0.6633, 0.2593, 0.3834], ["O", 0.7804, 0.6399, 0.9304], ["Sc", 0.6678, 0.2625, 0.575], ["O", 0.96, 0.0545, 0.7206], ["O", 0.1606, 0.8958, 0.7475], ["O", 0.8573, 0.2203, 0.8563], ["O", 0.4038, 0.0497, 0.9732], ["Tb", 0.9611, 0.3279, 0.7251], ["O", 0.8838, 0.9831, 0.9416], ["O", 0.7898, 0.7558, 0.1565], ["Tb", 0.5056, 0.1868, 0.2697], ["O", 0.9095, 0.8889, 0.5408], ["O", 0.7149, 0.0803, 0.6179], ["O", 0.9939, 0.7653, 0.96], ["O", 0.0656, 0.0822, 0.4896], ["O", 0.0076, 0.7504, 0.3045]]}, "structure_after_r2scan": {"lattice_angstrom": [[11.265, -0.133, -0.034], [-0.133, 10.774, 0.098], [-0.034, 0.098, 11.0]], "sites_fractional": [["O", 0.2261, 0.7064, 0.2518], ["Sc", 0.0612, 0.5887, 0.6227], ["Sc", 0.2713, 0.9161, 0.8827], ["O", 0.4797, 0.633, 0.0937], ["Sc", 0.7853, 0.0577, 0.7941], ["O", 0.3878, 0.7916, 0.8136], ["Tb", 0.3478, 0.5472, 0.2256], ["Sc", 0.3758, 0.1046, 0.51], ["O", 0.9687, 0.7042, 0.7206], ["Tb", 0.2617, 0.1063, 0.1137], ["Sc", 0.8092, 0.1771, 0.2675], ["O", 0.6714, 0.6397, 0.6673], ["O", 0.6342, 0.0955, 0.8805], ["O", 0.5258, 0.8283, 0.597], ["O", 0.2755, 0.9344, 0.4812], ["Sc", 0.9146, 0.4195, 0.4376], ["O", 0.6719, 0.0972, 0.1551], ["O", 0.1747, 0.4519, 0.2864], ["Sc", 0.3737, 0.656, 0.9503], ["O", 0.1421, 0.2718, 0.0669], ["O", 0.4839, 0.395, 0.2195], ["Sc", 0.8447, 0.6916, 0.3254], ["O", 0.6945, 0.5869, 0.2577], ["O", 0.7757, 0.8605, 0.7681], ["O", 0.9395, 0.5306, 0.2757], ["O", 0.6044, 0.3517, 0.7354], ["O", 0.3632, 0.3422, 0.8343], ["O", 0.1115, 0.2358, 0.8288], ["O", 0.6638, 0.4344, 0.9887], ["Sc", 0.9529, 0.5933, 0.8797], ["Tb", 0.6015, 0.7526, 0.1851], ["Tb", 0.3246, 0.7957, 0.6224], ["O", 0.4985, 0.2118, 0.5874], ["O", 0.4961, 0.0192, 0.4002], ["O", 0.1534, 0.7027, 0.5128], ["O", 0.9484, 0.4778, 0.0308], ["Tb", 0.0997, 0.8244, 0.1138], ["O", 0.9703, 0.2796, 0.3314], ["Sc", 0.484, 0.4149, 0.0067], ["Tb", 0.1656, 0.2783, 0.407], ["O", 0.5102, 0.5742, 0.8546], ["O", 0.4361, 0.9897, 0.1693], ["O", 0.7183, 0.7645, 0.4427], ["Tb", 0.3503, 0.8756, 0.3089], ["Sc", 0.6307, 0.4228, 0.3133], ["O", 0.1357, 0.0053, 0.9897], ["Tb", 0.6542, 0.9567, 0.4858], ["Sc", 0.5579, 0.6547, 0.5072], ["Sc", 0.8996, 0.0897, 0.5402], ["O", 0.4722, 0.7105, 0.3386], ["Sc", 0.2027, 0.3786, 0.9092], ["Tb", 0.1651, 0.1102, 0.6832], ["O", 0.5046, 0.2328, 0.0378], ["Sc", 0.8073, 0.8199, 0.9795], ["O", 0.3979, 0.6037, 0.5845], ["O", 0.0635, 0.4236, 0.5328], ["Tb", 0.4699, 0.1715, 0.7983], ["Tb", 0.0831, 0.9037, 0.435], ["O", 0.9114, 0.1994, 0.1085], ["O", 0.2731, 0.2625, 0.5733], ["O", 0.3065, 0.4909, 0.0243], ["O", 0.1023, 0.497, 0.7964], ["Tb", 0.4251, 0.4117, 0.642], ["Sc", 0.983, 0.8821, 0.7788], ["O", 0.8563, 0.4838, 0.7614], ["O", 0.1781, 0.9651, 0.2395], ["Sc", 0.0019, 0.1385, 0.9638], ["O", 0.5874, 0.4584, 0.4909], ["Sc", 0.7892, 0.5325, 0.0993], ["Sc", 0.6837, 0.5051, 0.809], ["Tb", 0.5858, 0.7718, 0.7896], ["Sc", 0.0097, 0.3642, 0.1645], ["Sc", 0.5466, 0.0187, 0.0281], ["Sc", 0.8244, 0.7332, 0.609], ["O", 0.8501, 0.2907, 0.5594], ["O", 0.9104, 0.6071, 0.4988], ["O", 0.7635, 0.3608, 0.1937], ["O", 0.8209, 0.0372, 0.3855], ["Sc", 0.101, 0.6153, 0.3471], ["O", 0.3183, 0.1801, 0.3227], ["O", 0.2571, 0.7811, 0.0099], ["Tb", 0.7277, 0.2453, 0.0136], ["O", 0.3505, 0.0407, 0.6936], ["O", 0.6173, 0.8503, 0.9953], ["O", 0.6617, 0.2434, 0.3785], ["O", 0.7756, 0.6387, 0.9305], ["Sc", 0.6634, 0.2779, 0.569], ["O", 0.9626, 0.0753, 0.7187], ["O", 0.1563, 0.8993, 0.7359], ["O", 0.8559, 0.2252, 0.8656], ["O", 0.3806, 0.0483, 0.9438], ["Tb", 0.9595, 0.3277, 0.7281], ["O", 0.8888, 0.9871, 0.9372], ["O", 0.8031, 0.7584, 0.1517], ["Tb", 0.5096, 0.1752, 0.2556], ["O", 0.9258, 0.8925, 0.5641], ["O", 0.7233, 0.0907, 0.6197], ["O", 0.986, 0.7687, 0.9482], ["O", 0.0779, 0.1058, 0.4991], ["O", 0.0057, 0.7737, 0.3008]]}, "run_times": ["r²SCAN and HSE06 on the channel's crystal in our DFT code (8 atoms): 26 s on 16 vCPUs (Intel Xeon).", "melt, quench and vibrations of the glass with PET-MAD, 6 runs (100 atoms): 1,749 to 2,711 s each on 4 vCPUs (AMD EPYC).", "r²SCAN relaxation of the glass in our DFT code, 6 runs (100 atoms): 180 to 730 s each on 16 vCPUs (AMD EPYC, Intel Xeon).", "levels of the glass in our DFT code, once with HSE06 and twice with dielectric-dependent PBE0, 6 runs (100 atoms): 211 to 545 s each on 16 vCPUs (AMD EPYC, Intel Xeon).", "melt and quench of the insulator on the channel with PET-MAD, 10 runs (219 atoms): 532 to 1,207 s each on 16 vCPUs (AMD EPYC, Intel Xeon).", "r²SCAN relaxation of the stack in our DFT code, 10 runs (219 atoms): 108 to 505 s each on 16 vCPUs (AMD EPYC, Intel Xeon)."]}